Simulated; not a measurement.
{"formula": "Sr2ZnAs2", "space_group": "Ibam", "property": "electronic permittivity and Born charges", "method": {"name": "HSE06 perturbation theory, with the ions held, on the structure from r²SCAN+rVV10", "program": "dft", "known_error": "In our tests of HSE06 on 19 crystals without moments, the electronic permittivity was typically 2% from the measured one, and at worst 35% too low."}, "notes": ["The structure's stability wasn't tested in HSE06."], "caution": "Some of these results are doubtful; see the notes after them.", "structure": {"cell": {"a": 6.569, "b": 12.768, "c": 6.334}, "sites": [["Sr", "8j", 0.1949, 0.3605, 0], ["Zn", "4a", 0, 0, 0.25], ["As", "8j", 0.2118, 0.1131, 0]], "relaxed_in": "r²SCAN+rVV10", "starting_structure": "a guess, made by putting other elements into another crystal's structure, and relaxing or resizing it with learned potentials"}, "values": {"electronic_permittivity": null, "refractive_index": null, "principal_refractive_indices": null, "birefringence": null, "reflectance_below_the_gap": null, "electronic_polarisability_Å3_per_formula_unit": null, "electronic_permittivity_tensor": null, "born_charges_e": null}, "ground_state": {"method": "r²SCAN+rVV10", "program": "dft", "energy_above_hull_meV_per_atom": 0, "magnetic_order": "none"}, "notes_on_the_results": {"notes": ["Those differ slightly, which adds to the error of any difference between the runs, and can by itself fail a check.", "The numbers that follow are only as calculated, and are too unsure to count as results. The response to a field didn't converge with the k-points of our usual mesh, and no finer one was run.", "Electronic permittivity ε∞, with the ions held: 7.69 along a, 7.77 along b and 8.79 along c, with a mean of 8.08. Well below the gap and above the vibrations, the mean gives a refractive index of 2.843, and the birefringence is 0.191.", "Born charges in e, as means over directions: Sr +2.38 (principal values +2.11, +2.38 and +2.66), Zn +1.74 (principal values +1.35, +1.41 and +2.46), As −3.25 (principal values −3.66, −3.62 and −2.49).", "Where the gap without exact exchange is narrow or closed, as it is here, HSE06's electronic permittivity can be far off.", "The remaining notes are on the crystal's structure and ground state.", "At its size, the gap in r²SCAN+rVV10 is typically 20 to 40% too narrow, by our tests, and can be under half the real one."]}, "run_times": {"this_property": ["HSE06 single point (10 atoms, 32 k-points): 27 s on 16 vCPUs (Intel Xeon).", "HSE06 DFPT permittivity and Born charges with their ground state (10 atoms, 32 k-points): 15 min on 32 vCPUs (Intel Xeon).", "r²SCAN DFPT permittivity and Born charges with their ground state (10 atoms, 32 k-points): 92 s on 16 vCPUs (Intel Xeon).", "r²SCAN DFPT permittivity and Born charges with their ground state (10 atoms, 96 k-points, further k-points of its own for the field's response): 49 s on 16 vCPUs (AMD EPYC).", "Together these used 8.6 vCPU-hours."]}}